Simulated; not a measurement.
{"material": "amorphous Ge₄₃Te₃₈Se₁₉", "nominal_atomic_percent": {"Ge": 43.0, "Se": 19.0, "Te": 38.0}, "how_its_cells_were_made": "A learned potential (a NEP) cooled 6 melts of about 100 atoms (starting temperature 1200 K) at 0.7 to 2.1 K/ps, under 0.3 GPa, and another, PET-MAD, annealed them. VASP, in r²SCAN+rVV10 without spin, then relaxed each glass's atoms and volume at 0 K. The melts were cooled under a load, which was chosen to bring six trial glasses near their measured densities. So fast a quench leaves more disorder than a real glass has, and the composition may really crystallise or unmix.", "remarks": ["Some of these results are doubtful; see the notes after them."], "cell": "Number 1 of 5. One cell's values scatter about the glass's.", "atoms_in_the_cell": {"Ge": 43, "Se": 19, "Te": 38}, "structure": {"method": "A learned potential's quench, last relaxed in r²SCAN+rVV10 by our DFT code.", "cubic_cell_side_angstrom": 14.49, "positions_angstrom": {"Ge": [[4.32, 5.09, 12.17], [1.99, 8.84, 4.99], [4.73, 11.62, 13.57], [8.86, 9.18, 4.6], [5.99, 1.82, 7.28], [11.09, 8.71, 10.28], [3.53, 0.4, 1.9], [2.72, 14.46, 9.23], [13.7, 12.96, 3.43], [6.92, 1.63, 3.39], [3.19, 4.58, 5.18], [12.67, 2.41, 4.34], [14.01, 6.21, 12.31], [11.87, 0.93, 0.93], [7.14, 12.56, 5.87], [3.71, 9.52, 7.85], [2.69, 5.95, 8.65], [0.21, 0.11, 6.44], [10.83, 13.21, 0.18], [13.69, 0.23, 11.48], [1.18, 7.25, 1.77], [7.61, 9.88, 8.21], [3.28, 1.51, 5.24], [6.36, 12.87, 9.69], [0.52, 8.21, 6.9], [9.13, 3.71, 5.26], [9.87, 13.45, 3.32], [4.41, 3.79, 1.97], [11.62, 7.87, 13.97], [3.68, 5.39, 0.09], [3.09, 13.79, 11.61], [12.59, 8.77, 4.02], [8.89, 4.94, 13.15], [10.44, 2.14, 11.72], [11.47, 6.17, 6.14], [1.78, 2.82, 12.58], [10.9, 12.57, 11.13], [7.78, 3.86, 9.68], [8.29, 8.06, 0.58], [6.24, 11.67, 3.06], [10.72, 5.72, 2.37], [8.82, 11.3, 14.1], [1.98, 2.31, 8.79]], "Se": [[10.01, 8.82, 12.42], [11.65, 12.02, 2.19], [4.0, 2.76, 11.8], [5.21, 1.91, 0.74], [0.69, 5.85, 7.26], [6.79, 9.38, 6.06], [13.88, 8.42, 13.6], [1.84, 13.97, 4.85], [12.93, 9.18, 6.48], [4.97, 0.16, 3.95], [3.77, 3.82, 8.39], [3.28, 10.68, 5.79], [8.7, 12.62, 11.97], [10.66, 8.41, 1.61], [8.32, 12.19, 8.18], [2.38, 3.07, 3.2], [9.44, 6.16, 4.57], [9.32, 11.69, 4.96], [0.6, 2.43, 6.82]], "Te": [[7.81, 5.44, 1.12], [7.34, 4.57, 7.21], [10.31, 4.29, 10.22], [6.59, 5.82, 11.15], [4.58, 13.6, 7.62], [3.25, 6.97, 3.69], [12.68, 2.16, 13.18], [5.82, 4.2, 4.17], [7.75, 13.24, 1.43], [1.41, 9.32, 9.08], [11.42, 3.4, 6.59], [12.28, 14.31, 5.48], [13.22, 6.09, 3.99], [11.8, 11.02, 9.27], [8.07, 0.71, 5.86], [5.46, 13.98, 12.69], [0.23, 3.25, 10.47], [3.93, 11.9, 1.56], [12.94, 7.0, 9.86], [8.55, 2.22, 13.45], [11.08, 0.38, 9.85], [0.55, 9.7, 2.97], [2.59, 11.26, 12.05], [12.78, 12.46, 12.97], [6.91, 1.43, 9.85], [4.61, 7.13, 7.34], [14.23, 0.63, 1.95], [6.51, 9.8, 13.31], [1.43, 0.33, 13.37], [2.64, 6.9, 11.13], [10.55, 2.51, 2.6], [3.31, 7.96, 0.17], [6.87, 9.02, 2.7], [5.46, 10.12, 9.8], [1.17, 4.46, 0.03], [0.47, 13.24, 8.66], [11.77, 5.3, 13.9], [9.21, 7.89, 8.64]]}}, "density": {"method": "The volume that VASP's r²SCAN+rVV10 gave after the learned potential's quench.", "known_error": "It was about 4% under the measured density in 32 chalcogenide glasses and films.", "g_per_cm3": 5.17}, "thermal_conductivity": {"method": "Calculated by the harmonic theory of Allen and Feldman, in r²SCAN+rVV10 without spin, by our plane-wave PAW DFT code. That relaxed the cell's atoms again at its volume, to 0.003 eV/Å, and found its force constants by perturbation theory, at 300 eV and Γ. They were interpolated to 4×4×4 wavevectors, with the long-ranged forces of the Born charges. A mode's diffusivity sums its couplings to the others by the heat flux, and we gave that sum's delta function a Gaussian's standard deviation of 0.34 meV, which is four spacings of the lower half of the modes. The modes have Bose–Einstein statistics, and the structure is frozen at every temperature. Anharmonicity, the long free paths of sound waves, any electrons' heat and a film's interfaces are left out.", "known_error": "It usually reads low, and it failed its check on changes. For about 35 chalcogenide glasses and films at room temperature, it gave a median of about 0.75 of the measured value, and 0.6 to 1.15 for eight in ten. Most bulk selenides read about 0.7, as did Ge₂Sb₂Te₅, the best-measured film, while one laboratory's films and two Te-rich glasses mostly read high. It followed the changes among bulk Ge–Ga–Se glasses, but among like tellurides it did worse than assuming none. Other temperatures are unchecked, and many such glasses soften or crystallise below 600 K.", "at_300_k_w_per_m_k": 0.153, "along_x_y_and_z_at_300_k_w_per_m_k": [0.14, 0.145, 0.174], "by_temperature_w_per_m_k": {"100 K": 0.141, "150 K": 0.148, "200 K": 0.151, "250 K": 0.152, "300 K": 0.153, "400 K": 0.154, "500 K": 0.154, "600 K": 0.154}}, "dielectric_response": {"method": "Perturbation theory in r²SCAN+rVV10 by our DFT code, on one shifted k-point, with the ions' part from the harmonic modes at Γ. One soft mode can dominate that part in a cell.", "known_error": "These weren't checked against measurements, and defect levels in a quenched cell's gap can inflate them. In 99 chalcogenide cells the electronic constant was a median 6% above that of a method in VASP, and the static one 9%. In this cell, the program warned that the k-points may be too few for this response.", "electronic_dielectric_constant": 15.3, "static_dielectric_constant": 26.5, "mean_born_charges_e": {"Ge": 2.23, "Se": -1.99, "Te": -1.52}}, "notes_on_the_results": {"remarks": ["1 of the 6 melts showed Bragg peaks at first, and ended amorphous only when cooled again, faster.", "1 of the 6 melts ended with crystallites or stacked layers, and is left out."]}, "run_times": ["r²SCAN+rVV10 relaxation, perturbation theory with a field and Allen–Feldman sums in our DFT code (100 atoms): 1,130 s on 16 vCPUs (AMD EPYC)."]}